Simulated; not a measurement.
{"formula": "CuFeBr2Cl2", "space_group": "P1", "property": "magnetic ground state among collinear orders", "method": {"name": "r²SCAN+U+rVV10 (U = 2.5 eV on Fe)", "program": "dft", "known_error": "On oxides and halides with a U in our tests, it told rightly whether a magnet has a net moment or is an antiferromagnet in 158 of 184, missed measured ordered moments by 0.3 μB on average, and gave an order to 10 of 11 that really have none. Its competing phases and elements may have used any of our builds. Put on one zero, their energies agreed within 0.13 meV per atom in nine of ten, but about one magnetic run in fifty ended in another state."}, "notes": ["The moments are spins alone, and a site's is that within a sphere whose radius is about 0.4 of its atom's shortest bond.", "A label such as Br1 counts that element's sites, in the structure's order.", "r²SCAN binds monovalent Cu in halides too weakly against divalent Cu and the metal, by 0.3 to 0.5 eV for each Cu atom in our tests against measurement. So it makes the real CuCl, CuBr and CuI unstable, and halides with less Cu too stable.", "In our tests on five chlorides and bromides, the gap in r²SCAN with a U was up to 1.5 eV too narrow."], "caution": "Some of these results are doubtful; see the notes after them.", "values": {"magnetic_order": "antiferromagnetic", "kind_of_order_is_decided_in_this_method": true, "net_moment_μB_per_formula_unit": 0.0, "site_moments_μB": {"Fe": [3.79, -3.79], "Br1": [0.11, -0.11], "Br2": [0.11, -0.11], "Cl1": [0.12, -0.12], "Cl2": [0.12, -0.12]}, "list_of_orders": [{"order": "the ground state's order (spins opposed in none of the Fe–Fe pairs at 5.42 Å and all at 6.44 Å)", "energy_meV_per_magnetic_atom": -4.4}, {"order": "spins opposed in half of the Fe–Fe pairs at 5.42 Å and none at 6.44 Å", "energy_meV_per_magnetic_atom": -4.1}, {"order": "spins opposed in half of the Fe–Fe pairs at 5.42 Å and all at 6.44 Å", "energy_meV_per_magnetic_atom": -4.0}, {"order": "spins opposed in all of the Fe–Fe pairs at 5.42 Å and none at 6.44 Å", "energy_meV_per_magnetic_atom": -0.4}, {"order": "parallel spins", "energy_meV_per_magnetic_atom": 0}]}, "structure": {"cell": {"a": 5.421, "b": 5.423, "c": 6.444, "alpha": 114.19, "beta": 114.29, "gamma": 90.13}, "sites": [["Cu", "1a", 0, 0, 0], ["Fe", "1a", 0.2383, 0.7645, 0.4999], ["Br", "1a", 0.3803, 0.3944, 0.2492], ["Br", "1a", 0.6171, 0.1455, 0.7493], ["Cl", "1a", 0.1272, 0.6439, 0.7477], ["Cl", "1a", 0.8809, 0.8807, 0.2518]], "relaxed_in": "r²SCAN+U+rVV10 (U = 2.5 eV on Fe)", "starting_structure": "a calculated one from the Open Quantum Materials Database"}, "ground_state": {"method": "r²SCAN+U+rVV10", "program": "dft", "energy_above_hull_meV_per_atom": 92}, "notes_on_the_results": {"notes": ["By their coarse meshes of k-points, the list's energies can be several meV off.", "Spins are parallel out to 5.42 Å, and opposed in all of the Fe–Fe pairs at 6.44 Å and in all at 6.50 Å. The spins form alternating (001) layers, 5.2 Å apart.", "This is the lowest state found from 13 collinear starts. The list's distances and energies, per Fe, are from rougher runs with fewer k-points, on the structure relaxed from parallel spins. With the full k-points, and relaxed only where that promised a gain, this state lies 4.4 meV per Fe below parallel spins. Relaxing this order promised next to no gain, so its structure is the one to which the parallel start relaxed. The list leaves out further states, from +0.1 up."]}}